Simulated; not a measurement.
{"formula": "Ca10Bi4O3", "space_group": "I4/mmm", "property": "orbital make-up of the electronic states", "method": {"name": "r²SCAN+rVV10, with Löwdin's projections of the states", "program": "our DFT code", "known_error": "In our tests on 61 crystals, our DFT code and VASP agreed within 0.05 eV on a centre and 1 point on a share nine times in ten, but another choice of orbitals often changes a share by 10 to 60% of itself, and typically moves a centre by 0.1 eV, or by 0.3 for an early metal's d and 0.7 for a metal's p."}, "notes": ["Our DFT code projects the states on free atoms' orbitals, made orthogonal by Löwdin's method, and our own script averages over energy, so counts and shares are approximate.", "A shell's centre is the mean energy of the middle 80% of its filled states, over all its element's atoms, and its marks are the means around their 10% and 90% points. Its count includes its share of the bonds, so a formally empty shell has one too.", "What a shell has below the lowest energy that is counted, as in the 2s bands of N, O and F, is left out, so its count can be short.", "Energies are from the Fermi level, and states are counted down to −12 eV, or −17 for Bi 6s. A shell may have gaps between its marks, so its centre is a mean and needn't be a level. Weight in a distant band can pull a mark far out, and the centre too.", "Densities of states are of both spins, and are converged to about 5%, except beside narrow peaks and in dips. Those at the Fermi level are averaged over about 0.1 eV, so beside a steep edge they take in its tail.", "The rest of the states lies in shells that aren't named, such as most elements' outer s, or in no orbital, as between the atoms. Most metals' empty p shells aren't projected on, so their neighbours' counts and shares take in part of that weight.", "The empty d shell of Ca is projected on for the shares, and not for the counts.", "The d shell of Ca is wide enough to take in part of the neighbours' states, so its weight at the Fermi level can be too high.", "These states are calculated without spin–orbit coupling, which would split Bi 6p."], "values": {"filled_shells": {"Bi 6s": {"electrons_per_atom": 1.8, "centre_eV": -12.05, "lower_mark_eV": -12.4, "upper_mark_eV": -11.4}, "Bi 6p": {"electrons_per_atom": 4.9, "centre_eV": -3.55, "lower_mark_eV": -4.6, "upper_mark_eV": -2.7}, "O 2p": {"electrons_per_atom": 5.4, "centre_eV": -6.01, "lower_mark_eV": -6.6, "upper_mark_eV": -5.2}}, "states_at_the_fermi_level_per_eV_per_atom": 0.38, "mean_states_per_eV_per_atom_in_ranges_from_the_fermi_level": {"−1.5 to 0 eV": 0.079, "−0.3 to 0 eV": 0.23, "0 to 0.3 eV": 0.63, "0 to 1.5 eV": 1.08}, "shares_at_the_fermi_level_percent": {"Ca 3d": 81, "Bi 6p": 2, "Bi 6s": 1, "O 2p": 1, "the rest": 14}, "states_at_the_fermi_level_per_eV_per_atom_of_its_element": {"Ca 3d": 0.53, "Bi 6s": 0.021, "Bi 6p": 0.039, "O 2p": 0.019}}, "structure": {"cell": {"a": 4.752, "c": 36.283}, "sites": [["Ca", "4c", 0, 0.5, 0], ["Ca", "4e", 0, 0, 0.0677], ["Ca", "4e", 0, 0, 0.2126], ["Ca", "8g", 0, 0.5, 0.1358], ["Bi", "4e", 0, 0, 0.3012], ["Bi", "4e", 0, 0, 0.4329], ["O", "2a", 0, 0, 0], ["O", "4e", 0, 0, 0.1318]], "relaxed_in": "r²SCAN+rVV10", "starting_structure": "a calculated one from the Alexandria database"}, "ground_state": {"method": "r²SCAN+rVV10", "program": "our DFT code", "energy_above_hull_meV_per_atom": 82, "magnetic_order": "none"}, "notes_on_the_results": {"notes": ["Within 1.5 eV of the Fermi level the density of states, per eV and atom and averaged over about 0.1 eV, is highest (1.40) at +1.00 eV. Unaveraged, it is under 0.002, as in a gap or a very light band, from about −2.09 to −1.04 eV."]}, "run_times": {"this_property": ["Our DFT code, r²SCAN+rVV10 single point with density of states, 2 runs (17 atoms, 8×8×8 k-mesh, 14×14×14 k-mesh for the density of states): 85 to 90 s each on 16 vCPUs (AMD EPYC).", "Of these, the runs added for the analysis of the shells (methods run: r²SCAN+rVV10) used 24 vCPU-minutes.", "Of these, the runs added for the analysis of the Fermi level (methods run: r²SCAN+rVV10) used 23 vCPU-minutes.", "A calculation may also rest on runs that weren't added for it."]}}